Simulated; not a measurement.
{"formula": "HgS", "space_group": "P6_3/m", "property": "spin–orbit splittings at the band edges", "method": {"name": "r²SCAN with spin–orbit coupling", "program": "dft", "known_error": "In our tests on 11 semiconductors with no atom heavier than tellurium, r²SCAN's split-off energies were typically 5% under the measured ones (in Carrier and Wei, arXiv:cond-mat/0403409), while its gaps are usually too narrow, and its spin splittings have had only one test against measurement (Sakano et al., arXiv:1205.3005)."}, "notes": ["The bands, and so the gap, were made self-consistent with spin–orbit coupling, with no atom moved.", "The crystal has an inversion, which with time reversal keeps every level twofold, so no band's spins are split.", "The ground state's gap with the coupling is from another run, whose band edges were sought in another way."], "caution": "The crystal's structure or ground state is in some doubt; see the notes after the results.", "structure": {"cell": {"a": 10.221, "c": 4.07}, "sites": [["Hg", "6h", 0.0651, 0.3706, 0.25], ["S", "6h", 0.0975, 0.6749, 0.25]], "relaxed_in": "r²SCAN+rVV10", "starting_structure": "a calculated one from the Alexandria database"}, "values": {"r²SCAN_gap_without_the_coupling_eV": 0.1, "r²SCAN_gap_with_the_coupling_eV": 0.09, "valence_top_at": "Γ", "conduction_bottom_at": "Γ", "valence_spin_splitting_meV": 0, "valence_spin_splitting_coefficient_α_eV_Å": 0, "conduction_spin_splitting_meV": 0, "conduction_spin_splitting_coefficient_α_eV_Å": 0}, "measured": ["Measured on HgS (P3221): band gap 2.0 eV.", "Measured on HgS (P3221): band gap 2.27 eV (roughly, an optical gap, at an unstated temperature).", "Measured on HgS (P3121): band gap 2.1 eV (red form)."], "ground_state": {"method": "r²SCAN+rVV10", "program": "dft", "energy_above_hull_meV_per_atom": 139, "magnetic_order": "none"}, "notes_on_the_results": {"notes": ["Without the coupling, neither edge is a threefold level that lies clear of the other bands, so no split-off energy is given.", "The remaining notes are on the crystal's structure and ground state.", "The crystal lies 139 meV per atom above another structure of this formula, a measured one (COD 9012082) in space group P3_221.", "In r²SCAN+rVV10, a gap as narrow as this crystal's is often half the real one, or less."]}, "run_times": {"this_property": ["r²SCAN single point, 2 runs (12 atoms): 8 s (54 k-points) and 18 s (300 k-points) on 4 vCPUs (AMD EPYC).", "r²SCAN single point with band energies (12 atoms, 160 k-points, bands at 109 k-points): 21 s on 16 vCPUs (AMD EPYC).", "r²SCAN single point with band energies (12 atoms, 160 k-points, bands at 4 k-points): 15 s on 4 vCPUs (AMD EPYC).", "r²SCAN+SOC single point with band energies (12 atoms, 128 k-points, with a search for the band edges over many further k-points): 21 s on 16 vCPUs (AMD EPYC).", "Together these used 14 vCPU-minutes."]}}